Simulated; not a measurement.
{"formula": "Co3TeO8", "space_group": "R-3m", "property": "magnetic moments under pressure", "method": {"name": "r²SCAN+U (U = 2.3 eV on Co), from cells of slightly less and more volume with the shape and atoms relaxed, at 0 K", "program": "dft", "known_error": "In our tests of r²SCAN on three strongly magnetic metals, the net moment's fall with pressure was within 12% of the measured one in two of them, but three times too small in YFe₂, and in 29 crystals whose d ln m/d ln V was 1 or more, another meta-GGA found no magnetic order in half, and typically differed by a factor of two in the rest."}, "notes": ["The values leave out spin–orbit coupling.", "The remaining notes are on the crystal's structure and ground state.", "r²SCAN+U can choose the wrong magnetic order, or give one to a crystal that really has none."], "caution": "Some of these results are doubtful; see the notes after them.", "structure": {"cell": {"a": 5.657, "c": 14.363}, "sites": [["Co", "9d", 0.5, 0, 0.5], ["Te", "3a", 0, 0, 0], ["O", "6c", 0, 0, 0.227], ["O", "18h", 0.1522, 0.8478, 0.0883]], "relaxed_in": "r²SCAN+U (U = 2.3 eV on Co)", "starting_structure": "a calculated one from the Alexandria database"}, "values": {"log_moment_slope_with_log_volume": 2.54, "hydrostatic_bulk_modulus_GPa": 117}, "ground_state": {"method": "r²SCAN+U", "program": "dft", "energy_above_hull_meV_per_atom": 140, "magnetic_order": "ferromagnetic"}, "notes_on_the_results": {"notes": ["With 2% less and more volume (steps of 0.02 in ln V), and the shape and atoms relaxed, in the same magnetic order, the pressure changes by +2.43 and −2.26 GPa, which is a bulk modulus of 117 GPa. Each 1% of volume changes a by 0.38% and c by 0.25%.", "The integral of the spin density's size, which is 0.15 μB per atom, changes by −4.77% when squeezed and by +5.39% when stretched, so d ln m/d ln V is 2.54. The net moment doesn't change.", "Its elastic constants didn't settle whether the structure is mechanically stable, and these results are for it with its symmetry kept.", "The remaining notes are on the crystal's structure and ground state.", "Another structure of this formula, one from the Materials Project in space group P6_3mc, lies 52 meV per atom below the crystal.", "The crystal comes out as a metal with its U, which suits insulators: a U favours moments, and an order of charges or orbitals that would open a gap can be missed."]}, "run_times": {"this_property": ["r²SCAN+U relaxation in a fixed cell, 5 runs (12 atoms, 7×7×7 k-mesh, spin-polarised): from 7 s (2 steps) to 35 s (4 steps) on 16 vCPUs, summing to 1.8 min."]}}